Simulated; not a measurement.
{"formula": "ScRhCuZn", "space_group": "I-4m2", "property": "optical response and colour of a metal", "method": {"name": "r²SCAN", "program": "dft", "known_error": "In our tests on 21 metals, its reflectance near 633 nm missed the measured one by 4 percentage points in the median, but by 19 to 28 in copper, TiN and AuAl₂, and in an earlier test by 38 in VN."}, "notes": ["The spectrum is that of independent particles, without local fields or spin–orbit coupling. The free electrons' damping isn't calculated, but taken as 0.1 eV. The transitions between bands are smeared by 0.1 eV, and their lifetimes, which would smooth peaks and dips, are left out.", "A reflectance is a flat surface's at normal incidence, and the colour is that of its mirror reflection in daylight. They and ε are means over polarisations. The film is free-standing and has that mean ε, and the sunlight is AM1.5G. The sphere is far smaller than the wavelength, and a value for a range is a mean over photon energy. The dip is the lowest clear local minimum from 390 to 750 nm, and its place is only rough.", "r²SCAN puts the filled d bands of Cu too high, so any transitions from them begin too low, in a true metal by some tenths of an eV.", "The lowest plasmon is taken as the first energy at which ε₁ rises through zero with an ε₂ under 2, or under 5 if that zero is sharp. The strongest peak of energy loss can lie far higher. Over 8 eV ε₁ often grazes zero, so the plasmon can be many eV wide, and another zero could have counted. Its energy hasn't been tested against measurement."], "structure": {"cell": {"a": 4.006, "c": 7.294}, "sites": [["Sc", "2a", 0, 0, 0], ["Rh", "2c", 0, 0.5, 0.25], ["Cu", "2d", 0, 0.5, 0.75], ["Zn", "2b", 0, 0, 0.5]], "relaxed_in": "r²SCAN", "starting_structure": "a calculated one from the Alexandria database"}, "values": {"unscreened_plasma_energy_of_free_electrons_eV": 4.79, "least_unscreened_plasma_energy_over_polarisations_eV": 3.5, "polarisation_of_plasmon_and_onset": "along c", "lowest_plasmon_eV": 13.21, "interband_onset_eV": null, "reflectance_percent": {"450 nm": 48, "550 nm": 50, "633 nm": 49, "650 nm": 50}, "permittivity_at_633_nm": {"ε1": 0.92, "ε2": 17}, "dip_in_reflectance": {"wavelength_nm": 600, "reflectance_percent": 48}, "interband_ε2": {"0.5 eV": 23, "0.75 eV": 34, "1 eV": 37, "1.25 eV": 23, "1.5 eV": 19, "2 eV": 17, "3 eV": 15, "5 eV": 8.9}, "colour_CIELAB": {"L*": 76, "a*": -3, "b*": 1, "C*": 3}, "sunlight_absorbed_by_an_opaque_piece_percent": 42, "daylight_through_a_10_nm_film_percent": 25, "width_of_hyperbolic_range_eV": 0.0, "absorption_of_a_small_sphere_in_water_um2_per_um3": {"400 to 700 nm": 15, "700 to 1350 nm": 5.8}, "mean_interband_ε2_from_800_to_2500_nm": 29}, "ground_state": {"method": "r²SCAN", "program": "dft", "energy_above_hull_meV_per_atom": 98, "magnetic_order": "none"}, "notes_on_the_results": {"notes": ["The free electrons' plasma energy is 4.79 eV (3.5 across c and 6.7 along c). The plasmon is given for light polarised along c, where the crystal conducts best. That polarisation's ε₁ first rises through zero at 1.88 eV, but with an ε₂ of 9.6 that is too damped to count as a plasmon. The lowest zero that is sharp, or has little loss, is the plasmon at 13.21 eV.", "Up to 8 eV, the mean ε₂ of the transitions between bands has a local peak of 39 at 0.9 eV. For light polarised along c, the ε₂ of the transitions between bands is already over 1 at 0.3 eV, the lowest energy that is looked at, so no onset is given. A clear window, in which it stays under 1 just above the plasmon, is looked for only where the plasmon lies under 5 eV.", "At 633 nm, by axis, ε is 0.49 + 21i across c and 1.8 + 9.8i along c. Depending on the polarisation, it reflects 54% across c and 39% along c, a contrast of 16 points by the unrounded values.", "The absorption of a small sphere of it in water has no strong, clear peak between 0.5 and 5 eV, but rises to 56 μm² per μm³ by 5 eV. The sphere's plasmon needs ε₁ near −3.5 and a small ε₂.", "From 0.51 eV to 1.09 eV, ε₁ is negative for one polarisation and positive for another, and that is the widest of several such stretches. But to count as hyperbolic it has to be larger in size than ε₂ in both, and no such range is 0.05 eV wide. Within that stretch it comes nearest at 0.69 eV, where ε is 16 + 41i across c and −66 + 34i along c."]}, "run_times": {"this_property": ["r²SCAN single point with independent-particle optics (4 atoms, 972 k-points, 486-point k-mesh for the optics, 59 bands, k·p interpolation between the k-points): 45 s on 4 vCPUs (Intel Xeon)."]}}